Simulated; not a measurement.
{"formula": "SrLaAlO4", "space_group": "I4mm", "property": "infrared spectrum", "method": {"name": "r²SCAN, from the harmonic vibrations at Γ and the Born charges", "program": "dft", "known_error": "In our tests of r²SCAN on 200 measured infrared and Raman lines of 41 crystals, half of the frequencies were within 1.6% and nine in ten within 7%, soft ones worst, but no intensity was compared with a measurement."}, "notes": ["By symmetry, the optical modes are B1, seen in Raman spectra alone; and 5A1 + 6E, seen in both Raman and infrared spectra.", "Only a few kinds of bond are examined in naming a mode's motion, so it may also stretch others.", "The lines are at their harmonic, transverse frequencies. Stability away from Γ wasn't calculated. Intensities are areas, averaged over directions and for a mole of the formula as it's written. A relative one has the largest as 100, and is null where symmetry forbids the line. Brackets give the direction of the field that is absorbed. Only the main shares of the kinetic energy are given.", "The remaining notes are on the crystal's structure and ground state.", "The gap in r²SCAN is typically 20 to 30% too narrow, by our tests."], "caution": "Some of these results are doubtful; see the notes after them.", "values": {"infrared_active_lines": 11, "strongest_line_cm-1": 442, "its_intensity_km_per_mol": 1676, "total_intensity_km_per_mol": 5807, "highest_polar_longitudinal_frequency_cm-1": 714, "lines": [{"frequency_cm-1": 123, "symmetry": "E (⊥ c)", "relative_intensity": 7, "raman_active": true, "kinetic_energy": "La 49%, Sr 46%"}, {"frequency_cm-1": 193, "symmetry": "E (⊥ c)", "relative_intensity": 91, "raman_active": true, "kinetic_energy": "O 60%, Sr 26%"}, {"frequency_cm-1": 226, "symmetry": "A1 (∥ c)", "relative_intensity": 0, "raman_active": true, "kinetic_energy": "Sr 61%, La 37%"}, {"frequency_cm-1": 247, "symmetry": "A1 (∥ c)", "relative_intensity": 42, "raman_active": true, "kinetic_energy": "O 52%, Al 20%, La 18%"}, {"frequency_cm-1": 298, "symmetry": "E (⊥ c)", "relative_intensity": 0, "raman_active": true, "kinetic_energy": "O 93%"}, {"frequency_cm-1": 312, "symmetry": "E (⊥ c)", "relative_intensity": 0, "raman_active": true, "kinetic_energy": "O 91%"}, {"frequency_cm-1": 317, "symmetry": "A1 (∥ c)", "relative_intensity": 76, "raman_active": true, "kinetic_energy": "Al 57%, O 43%", "motion": "stretches Al–O"}, {"frequency_cm-1": 357, "symmetry": "B1", "relative_intensity": null, "raman_active": true, "kinetic_energy": "O 100%"}, {"frequency_cm-1": 442, "symmetry": "E (⊥ c)", "relative_intensity": 100, "raman_active": true, "kinetic_energy": "Al 56%, O 44%"}, {"frequency_cm-1": 469, "symmetry": "A1 (∥ c)", "relative_intensity": 4, "raman_active": true, "kinetic_energy": "O 93%", "motion": "stretches Al–O"}, {"frequency_cm-1": 574, "symmetry": "A1 (∥ c)", "relative_intensity": 2, "raman_active": true, "kinetic_energy": "O 90%"}, {"frequency_cm-1": 659, "symmetry": "E (⊥ c)", "relative_intensity": 23, "raman_active": true, "kinetic_energy": "O 89%", "motion": "stretches Al–O"}]}, "structure": {"cell": {"a": 3.766, "c": 12.512}, "sites": [["Sr", "2a", 0, 0, 0], ["La", "2a", 0, 0, 0.2838], ["Al", "2a", 0, 0, 0.6365], ["O", "2a", 0, 0, 0.4795], ["O", "2a", 0, 0, 0.8028], ["O", "4b", 0, 0.5, 0.1461]], "relaxed_in": "r²SCAN", "starting_structure": "a calculated one from the Materials Project"}, "ground_state": {"method": "r²SCAN", "program": "dft", "energy_above_hull_meV_per_atom": 5, "magnetic_order": "none"}, "notes_on_the_results": {"notes": ["The second strongest line, at 193 cm⁻¹, is 91% as strong as the strongest, so a small error could make them change places.", "The Born charges, as means over directions and each element's atoms, are 2.51 for Sr, 4.06 for La, 3.01 for Al and −2.39 for O. A line's dipole needn't follow from the mean Born charges, since their principal values run from −3.25 to −1.98 for O.", "The remaining notes are on the crystal's structure and ground state.", "The crystal lies 5 meV per atom above another structure of this formula, one from our own calculations in space group C2/m."]}, "run_times": {"this_property": ["r²SCAN DFPT Γ-point phonons, permittivity and Born charges with their ground state (7 atoms, 100 k-points, further k-points of its own for the field's response): 26 s on 4 vCPUs (AMD EPYC)."]}}